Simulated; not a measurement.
{"formula": "Y4SbTe7", "space_group": "P-4m2", "property": "electric field gradients and quadrupole couplings", "method": {"name": "r²SCAN+rVV10", "program": "dft", "known_error": "In our tests on 74 crystals, 83 quadrupole couplings of various elements lay typically 10% from the measured ones, and within 25% four times in five, though small ones can be far off."}, "notes": ["The gradients are for atoms at rest. Vzz is the tensor's principal value of largest size. A coupling is the size of eQVzz/h, for the isotope's tabulated quadrupole moment Q (Stone, IAEA, INDC(NDS)-0833, 2021). A site's number counts its element's sites in the structure's order.", "Spin–orbit coupling is left out, which can move the gradients at and beside Sb and Te. In our tests it moved some heavy elements' by next to nothing, and Bi's in Bi₂Se₃ by over half."], "values": {"sites": {"Y1": {"Vzz_1e21_V_per_m2": -1.92, "asymmetry": 0.79}, "Y2": {"Vzz_1e21_V_per_m2": -2.07, "asymmetry": 0.0}, "Sb": {"Vzz_1e21_V_per_m2": -40.4, "asymmetry": 0.0, "Vzz_axis": "along c", "isotope": "121Sb", "quadrupole_coupling_size_MHz": 531, "highest_NQR_line_MHz": 159}, "Te1": {"Vzz_1e21_V_per_m2": -33.0, "asymmetry": 0.0}, "Te2": {"Vzz_1e21_V_per_m2": -29.3, "asymmetry": 0.0}, "Te3": {"Vzz_1e21_V_per_m2": -29.5, "asymmetry": 0.0}, "Te4": {"Vzz_1e21_V_per_m2": -8.68, "asymmetry": 0.02}, "Te5": {"Vzz_1e21_V_per_m2": -7.28, "asymmetry": 0.13}}}, "structure": {"cell": {"a": 4.38, "c": 17.93}, "sites": [["Y", "2g", 0, 0.5, 0.1377], ["Y", "2g", 0, 0.5, 0.6352], ["Sb", "1a", 0, 0, 0], ["Te", "1b", 0.5, 0.5, 0], ["Te", "1c", 0.5, 0.5, 0.5], ["Te", "1d", 0, 0, 0.5], ["Te", "2g", 0, 0.5, 0.3153], ["Te", "2g", 0, 0.5, 0.8121]], "relaxed_in": "r²SCAN+rVV10", "starting_structure": "a guess, made by putting other elements into another crystal's structure, and relaxing or resizing it with learned potentials"}, "ground_state": {"method": "r²SCAN+rVV10", "program": "dft", "energy_above_hull_meV_per_atom": 61, "magnetic_order": "none"}, "notes_on_the_results": {"notes": ["By Löwdin's projections, Sb's p orbital along the axis of Vzz holds 1.43 electrons, and the two across it 1.02 each on average. These counts move charge from anions to cations, so they compare only between sites with like neighbours, and to about 0.03 electron. In our tests such counts followed large changes of a gradient, but not always those of about 10%.", "At Y1, Y2, Te1, Te2, Te3, Te4 and Te5, a coarser mesh of k-points may change the gradient by up to a quarter, or by 0.04 × 10²¹ V/m² where it is small."]}, "run_times": {"this_property": ["r²SCAN+rVV10 single point with electric field gradients (12 atoms, 576 k-points): 22 s on 16 vCPUs (Intel Xeon).", "r²SCAN+rVV10 single point with electric field gradients (12 atoms, 256 k-points): 25 s on 4 vCPUs (AMD EPYC).", "r²SCAN+rVV10 single point (12 atoms, 256 k-points): 36 s on 4 vCPUs (AMD EPYC).", "Together these used 9.9 vCPU-minutes."]}}